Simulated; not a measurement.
{"material": "amorphous Sb₄₄Ge₂₁Se₂₄Te₁₁", "family": "selector and phase-change alloys", "design": {"base": "Sb", "second": "Te", "second_percent": 11, "third": "Ge", "third_percent": 21, "fourth": "Se", "fourth_percent": 24}, "nominal_atomic_percent": {"Ge": 21.0, "Sb": 44.0, "Se": 24.0, "Te": 11.0}, "method": "One cell of this glass, which learned potentials quenched from the melt and DFT then relaxed. One cell's values scatter about the glass's. The melts were cooled under a load, which was chosen to bring six trial glasses near their measured densities. So fast a quench leaves more disorder than a real glass has, and the composition may really crystallise or unmix. VASP then calculated the cells in r²SCAN+rVV10 at one k-point, without spin. A cell counts as relaxed if no force is over 0.15 eV/Å. A learned potential proposes how the ions follow a strain or a field, and directions in which it slides are pinned. That can leave one cell's modulus a fifth too high. The moduli are Voigt's averages, an upper bound. Neighbours are counted within 0.4 Å of the sum of their covalent radii but not across four-membered rings, and their means are over the atoms. The mean bond length averages each kind of bond's median. The formation energy is from the elements' crystals and molecules, whose runs had their own cutoff and k-meshes, with no correction. The electrons' responses are plain r²SCAN's. The spectrum is of independent electrons on a finer mesh, with the empty bands raised by HSE06's shift. Tauc's line is fitted where α is 100,000 to 400,000 per cm. The index is at 1550 nm, from that spectrum alone. The index leaves out the defects' absorption, below the Tauc gap or under 0.25 eV in r²SCAN. A nearly gapless cell's index can be a fifth from the others'.", "check_against_measurements": {"summary": "Against measurements on chalcogenide films and glasses, this method's mean error, and its root-mean-square error in a change, were: density 3% low and 4% (32 cases, and 1 with no value); Young's modulus 14% low and 20% (32 cases); index 7% high and 11% (18 cases); dielectric constant κ 4% high and 24% (8 cases, and 2 with no value); Tauc gap 22% low and 29% (27 cases). Over amorphous materials of all sorts, they were 1% high and 2% for 50 bond lengths, and 1% high and 13% for 53 coordination numbers. Between like materials the Tauc gap did no better than predicting no change. There were too few cases to judge dielectric constant κ. No formation energy or thermal conductivity was compared.", "properties": {"density": {"bar": "met", "least_change_taken_as_resolved": "10%"}, "Young's modulus": {"bar": "missed, with an error in a change of 20%, against a bar of 13% and 44% for predicting no change", "least_change_taken_as_resolved": "22%"}, "refractive index": {"bar": "missed, with an error in a change of 11%, against a bar of 3.5% and 22% for predicting no change", "least_change_taken_as_resolved": "13%"}, "mean bond length": {"bar": "missed, with an error in a change of 2.7% among films, against a bar of 2% and 22% for predicting no change", "least_change_taken_as_resolved": "4%"}, "mean coordination number": {"bar": "missed, with an error in a change of 13% (15% among films), against a bar of 10% and 69% for predicting no change", "least_change_taken_as_resolved": "17%"}}, "failed": {"Tauc gap, between like materials": "an error in a change of 29%, against a bar of 9% and 24% for predicting no change"}}, "atoms_in_the_cell": {"Ge": 21, "Sb": 44, "Se": 24, "Te": 11}, "density_g_per_cm3": 5.592, "youngs_modulus_gpa": 31.218, "mean_coordination": 2.94, "mean_bond_length_angstrom": 2.697, "formation_energy_ev_per_atom": -0.012, "refractive_index": 5.02, "tauc_gap_ev": 0.37, "bulk_modulus_gpa": 22.308, "shear_modulus_gpa": 12.322, "hse06_gap_between_levels_at_gamma_ev": 0.552, "failures": ["It gave no response to a field. Its gap in r²SCAN is under 0.25 eV, which is too narrow for a finite field."], "structure_from_the_learned_potential": {"cubic_cell_side_angstrom": 14.376, "positions_angstrom": {"Ge": [[0.351, 11.584, 5.029], [9.476, 3.068, 11.056], [2.385, 0.927, 10.19], [3.211, 7.187, 12.81], [3.807, 4.4, 9.748], [6.031, 1.232, 11.373], [2.096, 7.585, 1.858], [5.482, 2.18, 4.787], [6.466, 10.264, 8.904], [3.904, 2.481, 11.299], [11.508, 0.605, 1.811], [4.738, 8.619, 9.741], [13.896, 9.799, 12.448], [2.725, 2.28, 13.405], [11.553, 3.27, 7.543], [6.962, 8.495, 0.999], [6.339, 6.972, 10.985], [11.698, 13.138, 5.112], [8.845, 6.813, 11.304], [12.608, 9.502, 7.15], [5.585, 8.501, 5.968]], "Sb": [[11.871, 1.448, 4.322], [0.896, 3.612, 2.471], [10.166, 7.744, 2.787], [14.047, 7.543, 3.172], [2.378, 6.561, 10.343], [2.547, 3.831, 7.393], [3.065, 10.682, 10.761], [0.014, 2.652, 5.019], [2.869, 12.477, 7.393], [4.126, 12.845, 4.768], [10.016, 1.067, 12.764], [3.432, 9.82, 13.525], [12.844, 4.936, 5.843], [1.133, 13.411, 11.587], [11.955, 1.029, 9.116], [2.698, 14.046, 14.104], [9.109, 13.774, 2.044], [12.39, 9.068, 1.408], [13.07, 5.342, 1.67], [9.786, 8.842, 12.79], [0.16, 4.584, 10.903], [4.86, 1.018, 1.546], [7.139, 12.53, 13.661], [0.6, 2.451, 8.988], [11.225, 11.801, 7.497], [11.567, 4.316, 10.01], [8.944, 1.304, 5.722], [5.055, 13.12, 11.786], [7.289, 5.343, 3.588], [13.527, 13.004, 8.776], [6.891, 12.801, 9.56], [10.894, 4.912, 3.474], [10.62, 10.473, 10.444], [5.101, 6.864, 2.11], [0.547, 13.845, 6.45], [0.205, 3.13, 13.441], [7.677, 10.41, 2.726], [9.09, 9.655, 6.092], [13.317, 0.748, 12.431], [13.279, 13.458, 0.455], [9.414, 14.341, 8.247], [7.64, 2.143, 9.319], [3.193, 1.094, 3.949], [10.048, 6.467, 8.914]], "Se": [[0.739, 9.418, 10.428], [6.127, 10.758, 6.564], [0.938, 10.327, 14.268], [8.623, 9.191, 8.721], [9.33, 12.948, 4.538], [8.764, 6.924, 0.689], [4.557, 8.756, 3.855], [3.896, 0.219, 8.483], [7.675, 7.354, 5.825], [9.253, 3.713, 6.96], [6.44, 0.613, 6.285], [12.377, 11.588, 12.187], [9.66, 11.325, 1.264], [1.644, 6.162, 14.264], [5.334, 6.042, 12.979], [2.225, 11.451, 3.582], [8.776, 4.78, 12.586], [0.904, 0.244, 1.583], [3.972, 3.344, 0.743], [8.963, 12.554, 11.138], [11.224, 8.132, 5.758], [0.472, 9.54, 6.337], [4.007, 7.761, 7.586], [12.811, 11.62, 3.575]], "Te": [[0.728, 5.994, 7.578], [7.266, 1.466, 13.666], [10.793, 2.763, 0.527], [12.426, 8.046, 9.417], [6.289, 5.034, 9.224], [5.559, 12.071, 1.675], [2.382, 5.595, 3.774], [12.554, 7.614, 13.202], [5.631, 4.59, 5.752], [6.76, 9.666, 12.96], [7.196, 2.482, 2.78]]}}, "structure_relaxed_by_dft": {"cubic_cell_side_angstrom": 14.46, "positions_angstrom": {"Ge": [[0.315, 11.608, 5.08], [9.439, 3.141, 11.061], [2.436, 0.941, 10.303], [3.306, 7.16, 12.91], [3.918, 4.437, 9.794], [6.108, 1.242, 11.452], [2.024, 7.792, 1.832], [5.503, 2.152, 4.886], [6.488, 10.301, 8.957], [4.004, 2.522, 11.369], [11.536, 0.68, 1.782], [4.784, 8.642, 9.829], [13.968, 9.873, 12.545], [2.77, 2.362, 13.472], [11.588, 3.34, 7.503], [6.962, 8.492, 1.025], [6.423, 7.044, 11.071], [11.785, 13.231, 5.115], [8.943, 6.879, 11.335], [12.669, 9.57, 7.187], [5.551, 8.55, 6.016]], "Sb": [[11.941, 1.468, 4.333], [1.027, 3.723, 2.51], [10.176, 7.656, 2.75], [14.115, 7.665, 3.147], [2.474, 6.562, 10.444], [2.615, 3.725, 7.495], [3.103, 10.683, 10.902], [0.025, 2.675, 5.033], [2.872, 12.528, 7.439], [4.092, 12.879, 4.781], [10.047, 1.092, 12.723], [3.463, 9.807, 13.662], [12.928, 4.977, 5.748], [1.177, 13.521, 11.738], [12.012, 1.079, 9.123], [2.72, 14.203, 14.208], [9.144, 13.855, 2.099], [12.35, 9.06, 1.38], [13.195, 5.376, 1.671], [9.851, 8.909, 12.876], [0.219, 4.692, 10.916], [4.877, 1.112, 1.641], [7.196, 12.523, 13.7], [0.621, 2.467, 9.088], [11.302, 11.913, 7.562], [11.634, 4.248, 10.078], [9.02, 1.352, 5.731], [5.087, 13.205, 11.851], [7.246, 5.428, 3.716], [13.581, 13.088, 8.872], [6.904, 12.854, 9.63], [10.965, 4.845, 3.36], [10.707, 10.506, 10.483], [5.047, 6.807, 2.159], [0.537, 13.883, 6.499], [0.238, 3.259, 13.478], [7.712, 10.487, 2.712], [9.099, 9.652, 6.115], [13.475, 0.803, 12.54], [13.324, 13.6, 0.471], [9.464, 0.023, 8.31], [7.614, 2.182, 9.324], [3.194, 1.091, 4.061], [10.196, 6.433, 8.966]], "Se": [[0.781, 9.457, 10.553], [6.125, 10.807, 6.604], [0.918, 10.418, 14.352], [8.666, 9.255, 8.753], [9.398, 13.028, 4.571], [8.824, 6.936, 0.628], [4.585, 8.782, 3.859], [3.923, 0.185, 8.533], [7.656, 7.38, 5.898], [9.251, 3.762, 6.942], [6.533, 0.573, 6.328], [12.458, 11.675, 12.213], [9.734, 11.43, 1.289], [1.717, 6.195, 14.374], [5.461, 6.062, 13.1], [2.2, 11.47, 3.634], [8.845, 4.854, 12.638], [0.897, 0.31, 1.584], [4.035, 3.417, 0.759], [8.975, 12.581, 11.193], [11.25, 8.157, 5.816], [0.472, 9.563, 6.379], [4.032, 7.765, 7.683], [12.842, 11.592, 3.656]], "Te": [[0.728, 5.856, 7.557], [7.382, 1.451, 13.755], [10.848, 2.83, 0.407], [12.548, 8.081, 9.443], [6.408, 5.132, 9.271], [5.601, 12.118, 1.631], [2.473, 5.795, 3.801], [12.554, 7.662, 13.24], [5.527, 4.585, 5.834], [6.718, 9.677, 13.056], [7.203, 2.546, 2.867]]}}, "run_times": ["melt and quench on a learned NEP in LAMMPS, and an anneal on PET-MAD-S 1.6, 6 runs (100 atoms): 951 to 1,009 s each on 4 vCPUs (AMD EPYC).", "r²SCAN+rVV10 relaxation in VASP, 6 runs (100 atoms): 449 to 1,929 s each on 16 vCPUs (AMD EPYC, Intel Xeon).", "a step, with no result, 4 runs: 78 to 106 s each on 16 vCPUs (AMD EPYC, Intel Xeon).", "r²SCAN+rVV10 elastic constants in VASP, 6 runs (100 atoms): 639 to 1,339 s each on 16 vCPUs (AMD EPYC, Intel Xeon).", "HSE06 levels in VASP, 4 runs (100 atoms): 129 to 191 s each on 16 vCPUs (AMD EPYC, Intel Xeon).", "r²SCAN optical spectrum in VASP, 4 runs (100 atoms): 451 to 670 s each on 16 vCPUs (AMD EPYC, Intel Xeon)."]}